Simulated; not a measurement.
{"material": "amorphous SiO₂/largely crystalline HfO₂ with an oxide layer of 75% Sr and 25% Sc", "family": "dipole layers between amorphous silica and largely crystalline hafnia", "design": {"dopant": "Sc", "codopant": "Sr", "share": 75}, "added_cations_1e14_per_cm2": {"Sc": 1.81, "Sr": 5.44}, "method": "Learned potentials made this structure. NEP89 quenched the two films, and PET-MAD relaxed them, and then, with every mass set to 25 u, melted the middle of the stack at 5000 K, held it at 3200 K for 4.5 ps, cooled it to 1400 K in 9 ps and then to 100 K, and relaxed it. r²SCAN at 500 eV (PAW, Γ point, dipole correction) then relaxed it for up to 12 steps, towards 0.12 eV/Å. Atoms tagged 0 stayed where the potentials put them, and those tagged 2 moved as one body. The undoped stacks' and crystalline oxides' values were calculated beforehand in the DFT code, with the same PAW files. A threshold shift is the vacuum step of a blank, which is the same stack with a layer of HfO₂, less this stack's.", "check_against_measurements": "This method missed its check: for six elements, differences between mean shifts were 0.32 V off, where 0.25 was allowed and predicting no change gives 0.44. That supports a large change's direction, and not its size. The other quantities are unchecked. Measured with Sc alone, in other stacks: −0.05 V for a whole film of its oxide, with fixed charge taken out (Adachi et al., ECS Transactions 11(4), 157, 2007). Measured with Sr alone, in other stacks: the most negative of five caps of unknown dose (Kirsch et al., Applied Physics Letters, 2008), whose shifts were 0.25 to 0.6 V in size (Sivasubramani et al., VLSI Symposium 2007).", "limits": "There is no silicon channel, gate metal or fixed charge, and the layer was put at the interface by hand. The potentials have no explicit long-range electrostatics. PET-MAD's energies favour large dipoles more than r²SCAN's do, so it probably exaggerates differences between layers. The slab's free faces can set its gap. The melt's height is fixed by an assumed volume for each oxide, which the added thickness mostly repeats.", "note": "This is one small glass. Its step scatters from glass to glass by 0.6 to 1.2 V, depending on the layer, so only the mean of many is a prediction. A state's shares are as the DFT code divides it among the atoms, and another division would give other shares.", "zero_of_the_shifts": "The blank only adds HfO₂ to HfO₂, which should shift nothing, yet its vacuum step lies 0.26 ± 0.05 V from that of the stack with no layer, for an unknown cause. So the zero of these shifts is unsure by about that much, and those from the blank were mostly more negative than the measured ones.", "threshold_shift_of_all_cells_V": {"mean": -0.955, "standard_error": 0.077, "cells": 127, "mean_from_the_stack_with_no_layer": -0.691}, "r2SCAN": {"vacuum_step_hafnia_less_silica_eV": -0.228, "slab_gap_eV": 4.351, "highest_filled_state_shares": {"O": 0.95, "Si": 0.0, "Hf": 0.05, "Sr": 0.0, "Sc": 0.0}, "lowest_empty_state_shares": {"O": 0.67, "Si": 0.19, "Hf": 0.03, "Sr": 0.07, "Sc": 0.04}, "threshold_shift_V": -1.111, "largest_force_left_eV_per_angstrom": 0.108, "dopants": {"Sc": {"effective_coordination_number": 3.67, "oxygen_bond_angstrom": 1.975, "share_of_its_oxygens_on_Si": 0.5, "share_of_its_oxygens_on_Hf": 0.5}, "Sr": {"effective_coordination_number": 6.19, "oxygen_bond_angstrom": 2.594, "share_of_its_oxygens_on_Si": 0.59, "share_of_its_oxygens_on_Hf": 0.44}}, "Si_O_Si_bridges": 42, "oxygens_on_one_Si": 13, "O_O_bonds": 0}, "structure_from_the_learned_potentials": {"cell_angstrom": [10.5, 10.5, 29.0], "elements": "O Si O O O O Si O O O Si O O O Si O O Si O Si O Si O O O Si O Si Si O Si Si O O O O Si O O O O O Si O O O O O Si Si Si Si O O O O O O O O Si O O Si Si Si O O Si O Si O Hf O O O Hf Hf Hf O O O Hf Hf O O O Hf Hf O O Hf O O O O Hf O O Hf Hf Hf O O O O O O Hf O Hf O O O O O Hf O Hf Hf O Hf O Hf O O O O O O Hf O Hf O O O O O Hf Hf O O O O Sr Sc O O O O Sr O O Sc Sr O O Sr Sr Sr O", "tags": "10101111011001011011101010001011110111000010000100101010010000010110110022222221112212211212111112211222112221112121212121212121221122121211121111111111111111111", "positions_angstrom": [[4.276, 7.375, 9.56], [9.276, 6.598, 8.725], [8.232, 10.007, 13.509], [2.996, 5.014, 5.008], [6.401, 1.425, 10.979], [7.498, 8.271, 11.857], [7.912, 4.549, 13.696], [2.115, 1.002, 12.914], [1.563, 6.036, 6.738], [8.781, 6.324, 10.232], [0.704, 1.286, 12.189], [9.256, 2.443, 7.292], [2.486, 1.594, 8.732], [10.401, 10.382, 12.231], [8.118, 1.306, 7.181], [8.45, 10.339, 10.68], [9.825, 8.029, 12.007], [5.619, 5.34, 8.279], [6.106, 9.648, 9.584], [4.67, 8.867, 9.846], [4.833, 3.228, 11.737], [3.418, 9.474, 7.262], [1.338, 3.264, 14.842], [8.483, 7.932, 8.206], [9.837, 9.484, 15.579], [4.455, 5.193, 5.71], [5.246, 6.572, 5.348], [1.819, 4.564, 6.075], [8.445, 10.169, 15.125], [4.248, 5.209, 7.368], [0.329, 3.838, 13.694], [1.672, 2.786, 9.527], [7.118, 9.472, 15.813], [9.38, 4.22, 14.339], [0.328, 7.123, 8.671], [3.66, 5.551, 11.8], [8.9, 9.502, 12.052], [1.06, 4.998, 12.892], [0.644, 3.569, 8.579], [4.739, 2.2, 7.425], [10.146, 8.079, 6.297], [4.772, 8.794, 6.686], [8.523, 7.018, 11.698], [6.522, 4.073, 7.759], [7.016, 1.912, 6.147], [3.622, 9.763, 8.864], [6.17, 6.789, 7.806], [4.18, 9.26, 11.353], [5.922, 2.996, 6.668], [5.887, 7.631, 6.433], [7.106, 0.377, 9.948], [8.675, 8.676, 6.781], [10.363, 2.436, 12.942], [8.685, 10.321, 6.829], [1.002, 1.896, 10.69], [0.257, 4.085, 5.972], [2.465, 3.141, 6.596], [8.177, 5.811, 12.689], [2.119, 8.528, 7.115], [7.323, 1.287, 8.596], [10.026, 3.853, 7.425], [3.101, 0.407, 6.529], [5.366, 3.873, 5.408], [4.193, 4.424, 10.837], [0.922, 7.451, 7.178], [6.114, 2.332, 12.332], [2.863, 3.734, 10.101], [9.201, 5.213, 7.826], [6.404, 8.223, 16.661], [5.321, 4.927, 9.807], [3.167, 1.871, 7.276], [7.318, 8.254, 5.943], [9.675, 2.416, 22.463], [8.32, 9.42, 23.923], [3.07, 5.916, 23.933], [8.32, 5.915, 23.925], [9.688, 5.915, 22.456], [7.019, 4.163, 23.562], [9.688, 9.417, 22.454], [1.796, 4.85, 19.16], [5.861, 4.0, 19.425], [7.112, 9.23, 19.858], [1.773, 7.666, 23.563], [7.025, 7.666, 23.554], [5.82, 7.157, 15.611], [8.262, 0.68, 21.973], [5.87, 2.418, 23.991], [0.324, 3.407, 19.134], [8.563, 7.688, 19.636], [3.012, 4.158, 21.982], [7.309, 7.633, 17.858], [1.766, 0.668, 23.57], [2.811, 7.515, 13.39], [5.115, 8.811, 17.563], [6.915, 6.433, 20.024], [5.416, 1.35, 13.362], [0.294, 9.414, 17.477], [0.618, 2.416, 23.992], [5.541, 4.164, 22.178], [5.282, 2.296, 18.375], [3.84, 4.778, 19.145], [4.436, 5.916, 22.46], [0.292, 4.164, 22.18], [5.88, 5.921, 23.983], [4.098, 4.683, 14.888], [3.88, 10.015, 15.098], [3.024, 7.668, 21.979], [5.54, 0.67, 22.178], [4.424, 2.417, 22.47], [4.236, 2.242, 20.191], [2.947, 0.622, 19.836], [1.895, 9.675, 18.793], [5.881, 9.415, 23.984], [9.355, 0.401, 18.082], [5.551, 7.668, 22.166], [1.628, 0.525, 16.275], [7.019, 0.669, 23.562], [9.402, 2.383, 20.332], [4.435, 9.418, 22.462], [3.308, 9.67, 16.882], [3.062, 2.419, 23.951], [5.458, 7.831, 19.438], [8.263, 4.157, 21.974], [7.66, 4.601, 20.034], [0.629, 5.92, 23.987], [8.656, 1.268, 15.533], [3.069, 9.419, 23.934], [4.274, 9.338, 20.277], [0.292, 0.67, 22.179], [3.011, 0.68, 21.984], [5.441, 5.056, 16.209], [4.222, 6.334, 20.346], [1.767, 4.163, 23.569], [8.312, 2.418, 23.942], [1.517, 1.953, 19.522], [0.302, 7.667, 22.17], [10.363, 2.782, 17.271], [8.275, 7.668, 21.969], [8.394, 0.374, 19.889], [8.27, 2.314, 17.327], [9.662, 9.353, 20.381], [0.628, 9.413, 23.986], [7.094, 1.471, 18.766], [8.619, 4.023, 18.423], [1.487, 9.24, 14.162], [0.315, 1.771, 15.679], [1.812, 8.408, 16.512], [3.959, 0.81, 17.998], [7.323, 3.305, 12.777], [6.951, 4.877, 14.897], [5.383, 8.904, 13.52], [9.469, 5.883, 20.326], [6.474, 3.033, 16.77], [2.858, 5.644, 13.635], [2.3, 7.378, 10.972], [10.113, 7.805, 18.343], [4.094, 3.657, 17.435], [3.611, 2.044, 14.875], [1.604, 7.324, 19.914], [3.718, 1.025, 11.041], [4.719, 6.143, 17.927]]}, "structure_after_r2SCAN": {"cell_angstrom": [10.5, 10.5, 29.0], "elements": "O Si O O O O Si O O O Si O O O Si O O Si O Si O Si O O O Si O Si Si O Si Si O O O O Si O O O O O Si O O O O O Si Si Si Si O O O O O O O O Si O O Si Si Si O O Si O Si O Hf O O O Hf Hf Hf O O O Hf Hf O O O Hf Hf O O Hf O O O O Hf O O Hf Hf Hf O O O O O O Hf O Hf O O O O O Hf O Hf Hf O Hf O Hf O O O O O O Hf O Hf O O O O O Hf Hf O O O O Sr Sc O O O O Sr O O Sc Sr O O Sr Sr Sr O", "tags": "10101111011001011011101010001011110111000010000100101010010000010110110022222221112212211212111112211222112221112121212121212121221122121211121111111111111111111", "positions_angstrom": [[4.283, 7.382, 9.541], [9.276, 6.598, 8.725], [7.999, 10.07, 13.394], [2.996, 5.014, 5.008], [6.348, 1.431, 10.982], [7.413, 8.285, 11.744], [7.76, 4.602, 13.679], [1.972, 1.035, 12.902], [1.563, 6.036, 6.738], [8.794, 6.33, 10.23], [0.575, 1.311, 12.159], [9.256, 2.443, 7.292], [2.486, 1.594, 8.732], [10.257, 10.42, 12.229], [8.118, 1.306, 7.181], [8.414, 10.349, 10.619], [9.719, 8.055, 12.06], [5.619, 5.34, 8.279], [6.076, 9.666, 9.561], [4.66, 8.874, 9.846], [4.759, 3.238, 11.709], [3.418, 9.474, 7.262], [1.18, 3.342, 14.746], [8.483, 7.932, 8.206], [9.567, 9.595, 15.465], [4.455, 5.193, 5.71], [5.246, 6.572, 5.348], [1.819, 4.564, 6.075], [8.173, 10.266, 15.007], [4.248, 5.209, 7.368], [0.17, 3.896, 13.595], [1.656, 2.773, 9.522], [6.843, 9.561, 15.693], [9.242, 4.27, 14.284], [0.328, 7.123, 8.671], [3.557, 5.56, 11.755], [8.763, 9.515, 12.014], [0.881, 5.036, 12.747], [0.644, 3.569, 8.579], [4.739, 2.2, 7.425], [10.146, 8.079, 6.297], [4.772, 8.794, 6.686], [8.444, 7.036, 11.678], [6.522, 4.073, 7.759], [7.016, 1.912, 6.147], [3.622, 9.763, 8.864], [6.17, 6.789, 7.806], [4.126, 9.263, 11.332], [5.922, 2.996, 6.668], [5.887, 7.631, 6.433], [7.058, 0.398, 9.943], [8.675, 8.676, 6.781], [10.21, 2.481, 12.858], [8.685, 10.321, 6.829], [0.943, 1.884, 10.656], [0.257, 4.085, 5.972], [2.465, 3.141, 6.596], [8.014, 5.832, 12.632], [2.119, 8.528, 7.115], [7.323, 1.287, 8.596], [10.026, 3.853, 7.425], [3.101, 0.407, 6.529], [5.366, 3.873, 5.408], [4.144, 4.439, 10.817], [0.922, 7.451, 7.178], [6.015, 2.334, 12.333], [2.837, 3.737, 10.064], [9.201, 5.213, 7.826], [6.126, 8.311, 16.553], [5.296, 4.932, 9.8], [3.167, 1.871, 7.276], [7.318, 8.254, 5.943], [9.278, 2.54, 22.318], [7.923, 9.544, 23.778], [2.673, 6.04, 23.788], [7.923, 6.039, 23.78], [9.291, 6.038, 22.311], [6.622, 4.287, 23.417], [9.291, 9.541, 22.309], [1.445, 4.95, 18.984], [5.53, 4.103, 19.274], [6.747, 9.333, 19.708], [1.376, 7.789, 23.418], [6.628, 7.79, 23.409], [5.563, 7.239, 15.496], [7.865, 0.804, 21.828], [5.473, 2.542, 23.846], [-0.033, 3.529, 18.974], [8.213, 7.798, 19.499], [2.615, 4.282, 21.837], [7.042, 7.704, 17.72], [1.368, 0.792, 23.425], [2.636, 7.533, 13.306], [4.831, 8.896, 17.441], [6.556, 6.529, 19.886], [5.253, 1.354, 13.322], [-0.038, 9.53, 17.382], [0.221, 2.54, 23.847], [5.144, 4.287, 22.033], [4.942, 2.39, 18.262], [3.491, 4.873, 18.992], [4.039, 6.04, 22.315], [-0.105, 4.287, 22.035], [5.483, 6.045, 23.838], [3.943, 4.72, 14.754], [3.595, 10.046, 15.024], [2.627, 7.792, 21.834], [5.143, 0.794, 22.033], [4.027, 2.541, 22.324], [3.856, 2.392, 20.047], [2.578, 0.749, 19.706], [1.527, 9.799, 18.7], [5.484, 9.538, 23.839], [9.007, 0.507, 17.938], [5.154, 7.791, 22.021], [1.331, 0.605, 16.182], [6.622, 0.793, 23.416], [9.008, 2.53, 20.169], [4.038, 9.542, 22.317], [2.996, 9.74, 16.8], [2.664, 2.543, 23.806], [5.106, 7.933, 19.334], [7.866, 4.281, 21.829], [7.329, 4.704, 19.871], [0.232, 6.043, 23.842], [8.361, 1.365, 15.384], [2.672, 9.543, 23.789], [3.899, 9.448, 20.134], [-0.105, 0.794, 22.034], [2.614, 0.804, 21.838], [5.212, 5.126, 16.122], [3.836, 6.436, 20.194], [1.37, 4.287, 23.424], [7.915, 2.542, 23.797], [1.143, 2.075, 19.405], [-0.095, 7.79, 22.025], [10.046, 2.872, 17.126], [7.878, 7.792, 21.824], [8.024, 0.483, 19.745], [7.946, 2.409, 17.174], [9.288, 9.48, 20.236], [0.231, 9.537, 23.84], [6.751, 1.566, 18.601], [8.262, 4.138, 18.233], [1.243, 9.227, 14.098], [0.048, 1.862, 15.551], [1.501, 8.482, 16.446], [3.624, 0.902, 17.884], [7.197, 3.321, 12.802], [6.814, 4.975, 14.878], [5.162, 8.909, 13.52], [9.108, 5.987, 20.174], [6.12, 3.098, 16.611], [2.663, 5.663, 13.563], [2.259, 7.401, 10.901], [9.785, 7.922, 18.229], [3.764, 3.739, 17.298], [3.44, 2.106, 14.874], [1.253, 7.406, 19.771], [3.627, 1.019, 11.109], [4.409, 6.224, 17.787]]}, "run_times": ["melt and quench of 2 cells with the learned potential PET-MAD, 64 runs (161 atoms): 1,983 to 5,101 s each on 4 vCPUs (AMD EPYC, Intel Xeon).", "r²SCAN relaxation, 127 runs (161 atoms): 94 to 748 s each on 16 vCPUs (AMD EPYC, Intel Xeon).", "HSE06 single point, 4 runs (161 atoms): 388 to 964 s each on 16 vCPUs (AMD EPYC, Intel Xeon)."]}